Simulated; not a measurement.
{"formula": "Rb2KUTe4", "space_group": "P2/m", "property": "refractive index and optical absorption", "method": {"name": "r²SCAN+rVV10 by independent particles, moved to HSE06's gap, without excitons, local fields, phonons or spin–orbit coupling", "program": "dft", "known_error": "We have no test on magnets, and in our tests on 54 other crystals with direct gaps over 1.2 eV, it missed the refractive index measured below the gap by 3% on average."}, "notes": ["Spin–orbit coupling, which is left out, splits a partly filled f shell, and may change the gap and this spectrum markedly.", "The onsets share the error of HSE06's gap. We have no test on such magnets, and in our tests on four magnetic dioxides of actinides HSE06 missed the measured gap by 0.3 eV on average.", "The remaining notes are on the crystal's structure and ground state.", "A partly filled 5f shell has several states in r²SCAN, and a calculation can end in one that is up to 0.1 eV per atom above the lowest, with another gap and another ranking of the magnetic orders.", "The ground state's moments on uranium are the spins alone, without the orbital moments that spin–orbit coupling brings. The real moments on uranium, and their order, may be quite different, or they may vanish.", "r²SCAN+rVV10 can choose the wrong magnetic order, or give one to a crystal that really has none."], "caution": "The crystal's structure or ground state is in some doubt; see the notes after the results.", "structure": {"cell": {"a": 8.399, "b": 4.654, "c": 8.667, "beta": 107.26}, "sites": [["Rb", "1a", 0, 0, 0], ["Rb", "1e", 0.5, 0.5, 0], ["K", "1f", 0, 0.5, 0.5], ["U", "1g", 0.5, 0, 0.5], ["Te", "2m", 0.2808, 0, 0.7068], ["Te", "2n", 0.2966, 0.5, 0.3024]], "relaxed_in": "r²SCAN+rVV10", "starting_structure": "a calculated one from the Alexandria database"}, "values": {"refractive_index_at_long_wavelengths": 2.55, "electronic_permittivity": 6.49, "refractive_index_at_589_nm": 2.61, "refractive_index_at_589_nm_by_polarisation": {"at 51° from a": 2.28, "along b": 2.41, "at 34° from c": 3.14}, "birefringence_at_long_wavelengths": 0.398, "birefringence_at_589_nm": 0.861, "abbe_number": null, "onset_of_direct_absorption_at_1_per_μm_eV": 1.09, "onset_above_band_gap_eV": 0.14, "onset_of_direct_absorption_at_10_per_μm_eV": 1.69, "direct_absorption_at_589_nm_per_μm": 18, "efficiency_of_an_ideal_solar_cell_0.5_μm_thick_by_direct_absorption_percent": 27.4}, "ground_state": {"method": "r²SCAN+rVV10", "program": "dft", "energy_above_hull_meV_per_atom": 57, "magnetic_order": "antiferromagnetic"}, "notes_on_the_results": {"notes": ["Every transition is moved up by 0.51 eV, which makes the least direct gap 1.02 eV, as in HSE06. The band gap in HSE06 is 0.95 eV, and without phonons nothing is absorbed between the two.", "The transition across r²SCAN+rVV10's least direct gap is weak: its Kane energy 2|p|²/m is 0.03 eV, as a mean over polarisations. The first transition at that point whose mean Kane energy is 1 eV or more lies 2.22 eV higher.", "Some polarisation reaches 1 per μm at 1.02 eV, and at 1.24 eV all of them do, a spread of 0.21 eV. The first polarisation lies at 36° from c and the last along b, 90° apart.", "Up to 8 eV, the mean ε₂, smoothed by 0.1 eV, has 6 peaks, of which the lowest in energy and the most prominent are 3.6 at 1.8 eV, 3.7 at 2.5 eV, 5.0 at 3.2 eV and 5.8 at 4.2 eV.", "Light of 589 nm lies above the direct gap, so the index there is the real part of a complex one, which we haven't tested and which can change fast with the wavelength. The mean index doesn't rise from 656 nm to 486, where it is 2.56 and 2.33, so it has no Abbe number.", "Sunlight (AM1.5G) offers 50.8 mA/cm² above the band gap of 0.95 eV, of which a film 500 nm thick on a mirror, with no reflection at its front, absorbs 45.0 by direct transitions. With only the radiative loss of a perfect absorber with that gap, a film's efficiency would be 27.4%.", "In a magnet one shift for all transitions is crude, and those within an ion's own shell, which colour many such crystals, are missing. With uranium, spin–orbit coupling could lower the edge by anything from almost nothing to about 1.2 eV, and no value from this spectrum is corrected for that. If p, d or f levels of uranium and Te form a band edge, spin–orbit coupling mixes them, which can brighten a weak or forbidden transition, though not one that parity forbids, and can shrink the spread between polarisations. r²SCAN+rVV10 misplaces the f levels of uranium, so the transitions from or to them are unreliable.", "The remaining notes are on the crystal's structure and ground state.", "In r²SCAN+rVV10, a gap as narrow as this crystal's is often half the real one, or less."]}, "run_times": {"this_property": ["HSE06 single point with band energies, 2 runs (16 atoms, 12 k-points, bands at 8 k-points, spin-polarised): 10 to 16 min each on 32 vCPUs (Intel Xeon).", "PBEsol+U single point, 2 runs (16 atoms, 6 k-points, spin-polarised): 23 to 47 s each on 4 vCPUs (Intel Xeon).", "PBEsol+U search for the lowest filling of the orbitals (16 atoms, 6 k-points, spin-polarised, light settings): 2.0 min on 4 vCPUs (Intel Xeon).", "r²SCAN+rVV10 single point with independent-particle optics, 2 runs (16 atoms, 144 k-points, spin-polarised): 2.5 min (1 k-point for the optics, 53 empty bands) and 2.7 h (132 empty bands, k·p interpolation between the k-points) on 16 vCPUs (Intel Xeon).", "Together these used 58 vCPU-hours."]}}